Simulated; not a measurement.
{"subject": "Segregation of Sc in place of Al to the coincidence interface of Al3Sc(111) with Ta-terminated WC-type TaN(0001)", "series": ["Guests in place of Al at the coincidence interface of Al3Sc(111) with Ta-terminated WC-type TaN(0001), in which the guest changes", "Sc in place of Al at the interfaces of Al3Sc (L12), in which the other material or the faces that meet changes"], "method": "Plane-wave PAW r²SCAN, at a cutoff of 510 eV, with no spin–orbit coupling, zero-point energy or entropy. The periodic cell has 156 sites and one guest for every 0.87 nm² of the interface, 10.0 Å from its images. Its size is fixed, and its second interface, whose atoms are held, is 14.3 Å away across the Al3Sc. The learned potential PET-MAD proposed forms at the interface from 24 starts. r²SCAN relaxed 3 of those forms, mostly the likeliest to be lowest. The perfect crystal, in a cell of 108 sites, was searched likewise. A guest beside a vacancy wasn't tried, and a large one may lie lower there. Nor was it tried on the sites of the TaN or inside that, where it may lie lower. Relaxations ran to 0.015 eV/Å, looser than the program's default, on 4 k-points with a Gaussian smearing of 0.25 eV. Each energy is a single point on 27 k-points, at a smearing of 0.15 eV, with a search for lower electronic states, extrapolated to no smearing. In those the program solves a few k-points and interpolates to the rest, which isn't its default, and the search's trials take a coarser mesh. The other cells' meshes are about as dense. The other methods are such single points on r²SCAN's lowest structures, scaled to their own volume of Al3Sc: PBEsol (480 eV, lengths × 0.9961) and RPBE (480 eV, lengths × 1.0128). Neighbours are an element's atoms up to 1.25 times as far as its nearest. A Bader charge is left out where the program warned that the basins are ill-defined. A segregation energy is a form's energy less that of the guest's lowest form in the perfect crystal, so a negative one means that the interface binds it. Whether the guest would dissolve or precipitate isn't tested.", "known_errors": "In our tests on 6 cases at interfaces, twice the area moved the lowest segregation energy by 0.04 eV on average (8% of the mean size, and at most 0.11 eV), and the change in the work of separation by 0.07 eV on average (8% of the mean size, and at most 0.18 eV). Harder searches on other potentials found a form over 0.05 eV lower, in the bulk or at the interface, in none of 20 random cases, and on the faces in 4 of 20. None of those tests had a compound wire or SiO2. ", "lab_check": "Too few measurements could be compared to pass or fail our segregation energies at interfaces. Against the only one, a loosely measured enthalpy at Al's interface with Al₂O₃, r²SCAN bound the guest too weakly, by 57% of the measured size.", "clean_interface": {"method": "r²SCAN", "surface_cells_of_wire_and_partner": [1, 4], "angle_between_their_shortest_lattice_vectors_deg": 0.0, "wire_strain_percent": 0, "partner_principal_strains_percent": [-1.6, -1.6], "wire_thickness_A": 14.3, "partner_thickness_A": 11.1, "wire_atoms_in_a_full_layer": 12, "wire_atoms_added_at_the_interface": 0, "wires_outer_layers": [{"atoms": 12, "spacing_from_the_partners_first_layer_A": 2.37}], "pairs_across_the_interface": {"Al-N": {"shortest_A": 3.78}, "Al-Ta": {"shortest_A": 2.82, "within_3.49_A": {"pairs_per_nm2": 31.1, "mean_A": 2.85}}, "Sc-N": {"shortest_A": 4.02}, "Sc-Ta": {"shortest_A": 3.06, "within_4.08_A": {"pairs_per_nm2": 10.4, "mean_A": 3.06}}}, "work_of_separation_J_m2": 4.36, "work_of_parting_one_layer_within_the_wire_J_m2": 2.73, "found_by": "learned potentials' searches over translations and the number of the wire's formula units, with the lowest forms relaxed in r²SCAN. The orientation and termination were chosen, and the interface was kept sharp."}, "in_the_perfect_crystal": [{"form": "in place of Al", "r²SCAN": {"site_without_the_guest": {"neighbours": "4 Sc at a mean 2.89 Å and 8 Al at a mean 2.89 Å", "Voronoi_volume_A3": 17.1}, "guest_to_neighbours_A": {"Al": [2.9, 2.9, 2.9, 2.9, 2.91, 2.91, 2.91, 2.91], "Sc": [2.97, 2.97, 2.97, 2.97]}, "guest_Voronoi_volume_A3": 17.7, "largest_move_of_the_host_A": 0.08, "guest_Bader_charge_e": 1.22, "guest_Hirshfeld_moment_muB": 0.0}, "PBEsol": {"guest_Hirshfeld_moment_muB": 0.0}, "RPBE": {"guest_Hirshfeld_moment_muB": 0.0}}], "at_the_interface": [{"form": "in place of Al, 1.1 Å from the plane", "such_places_per_nm2": 10.37, "r²SCAN": {"site_without_the_guest": {"neighbours": "3 Ta at a mean 2.85 Å, 6 Al at a mean 2.93 Å, 3 Sc at a mean 2.92 Å and 1 N at a mean 3.78 Å", "Voronoi_volume_A3": 17.4}, "guest_to_neighbours_A": {"Al": [2.88, 2.88, 2.95, 2.95, 2.97, 2.97], "Ta": [2.94, 2.97, 2.97], "Sc": [2.95, 2.95, 3.01], "N": [3.9, 4.85, 4.85, 4.86, 4.86, 4.86, 4.87]}, "guest_Voronoi_volume_A3": 18.1, "largest_move_of_the_host_A": 0.12, "guest_Hirshfeld_moment_muB": 0.0, "segregation_energy_eV": 0.13}, "PBEsol": {"guest_Hirshfeld_moment_muB": 0.0}, "RPBE": {"guest_Hirshfeld_moment_muB": 0.0}}, {"form": "in place of Al, 3.6 Å from the plane", "such_places_per_nm2": 10.37, "r²SCAN": {"site_without_the_guest": {"neighbours": "4 Sc at a mean 2.88 Å and 8 Al at a mean 2.92 Å", "Voronoi_volume_A3": 17.3}, "guest_to_neighbours_A": {"Al": [2.86, 2.86, 2.96, 2.96, 2.98, 2.98, 2.99, 2.99], "Sc": [2.92, 2.97, 2.97, 2.98]}, "guest_Voronoi_volume_A3": 18.1, "largest_move_of_the_host_A": 0.11, "guest_Bader_charge_e": 1.2, "guest_Hirshfeld_moment_muB": 0.0, "segregation_energy_eV": 0.17}}], "lowest_form": {"segregation_energy_eV": {"r²SCAN": 0.13, "PBEsol": 0.12, "RPBE": 0.16}, "agreement": "The methods agree on the sign. In r²SCAN, PBEsol and RPBE the guest prefers the bulk. They span 0.04 eV, or 25% of the largest."}, "cohesion": {"method": "The cell is parted between its two materials by 13 Å of vacuum, with a dipole correction, and relaxed. The change in the work of separation is the guest's energy on the faces less that in its lowest form at the interface (Rice and Wang's measure), so a positive one strengthens it and a negative one embrittles it. This is ideal brittle parting, with no plasticity, and it matters only as far as the guest gathers there. r²SCAN relaxed 3 of the potential's forms on the faces. The two materials stay joined at the cell's second interface.", "lab_check": "This sort missed its lab check, of the sign of a guest's effect on adhesion. With the guest in the lowest form that counted on either face, r²SCAN (in some cases r²SCAN+rVV10) had the right sign in 12 of 13 cases where it lowers a measured adhesion, and in 6 of 11 where it raises one (3 of 11 before we found values on oxides' faces unsound, and stopped counting them). With the guest kept on the wire's face those were 9 of 13 and 9 of 11. Most of the measurements are loose, and a bare face can be far more reactive than a real one.", "doubts": ["Some of these results are doubtful; see the notes after them."], "with_the_guest_on_the_face_of_the_wire": {"form": "in place of Al, 0.3 Å beyond the outermost plane of the face of Al3Sc", "r²SCAN": {"site_without_the_guest": {"neighbours": "6 Al at a mean 2.91 Å and 3 Sc at a mean 2.95 Å"}, "guest_off_that_site_A": 0.31, "guest_to_neighbours_A": {"Al": [2.95, 2.95, 3.0, 3.0, 3.18, 3.18], "Sc": [2.98, 2.98, 3.27]}, "largest_move_of_the_host_A": 0.1, "guest_Bader_charge_e": 1.13, "guest_Hirshfeld_moment_muB": 0.52, "change_in_work_function_eV": -0.29, "segregation_energy_eV": -0.68}, "PBEsol": {"guest_Hirshfeld_moment_muB": 0.0}, "RPBE": {"guest_Hirshfeld_moment_muB": 0.28}, "change_in_work_of_separation_eV_per_guest": {"r²SCAN": -0.82, "PBEsol": -0.61, "RPBE": -0.59}, "at_this_coverage": {"r²SCAN": {"J_m2": -0.15, "percent_of_the_clean_work": -3.5}}, "agreement": "The methods agree on the sign. In r²SCAN, PBEsol and RPBE it lowers the work of separation of the interface. They span 0.23 eV, or 28% of the largest."}, "with_the_guest_on_the_face_of_the_other_material": {"form": "2.3 Å beyond the outermost plane of the face of TaN, with one Al site left empty on the other face", "r²SCAN": {"site_without_the_guest": {"neighbours": "6 Al at a mean 2.91 Å and 3 Sc at a mean 2.95 Å"}, "guest_to_neighbours_A": {"Ta": [2.86, 2.86, 2.87]}, "largest_move_of_the_host_A": 0.2, "guest_Hirshfeld_moment_muB": 0.14, "change_in_work_function_eV": -1.62, "segregation_energy_eV": -0.45}, "PBEsol": {"guest_Hirshfeld_moment_muB": 0.0}, "RPBE": {"guest_Hirshfeld_moment_muB": 0.0}, "change_in_work_of_separation_eV_per_guest": {"r²SCAN": -0.58, "PBEsol": -0.21, "RPBE": -0.39}, "at_this_coverage": {"r²SCAN": {"J_m2": -0.11, "percent_of_the_clean_work": -2.5}}, "agreement": "The methods agree on the sign. In r²SCAN, PBEsol and RPBE it lowers the work of this parting, which isn't the easiest. They span 0.37 eV, or 64% of the largest."}, "notes_on_the_results": {"doubts": ["In r²SCAN, on the faces, the cell without the guest is magnetic, which may be an artefact.", "The clean Al3Sc parts more easily within itself, so this isn't where the joint would break, and its own atoms may also gain by staying on the other face."]}}, "structure": {"about": "The lowest form at the interface, relaxed in r²SCAN, in Å, from the guest outwards. The interface is normal to z.", "cell": [[8.669, 5.005, 0.0], [-8.669, 5.005, 0.0], [-2.89, 1.668, 25.415]], "atoms": "Sc 0.00 0.00 0.00; Al 2.88 0.00 0.10; Al 1.44 -2.50 0.10; Ta -1.48 0.85 2.40; Al -1.47 2.55 0.13; Sc -1.47 -2.55 -0.12; Al -2.95 0.00 0.13; Sc 1.48 2.55 -0.12; Ta 1.45 0.84 2.45; Ta 0.00 -1.67 2.45; Al -1.44 -0.85 -2.46; Al 0.02 1.67 -2.46; Sc 1.51 -0.87 -2.45; N -0.01 0.01 3.90; Al -2.84 1.64 -2.39; Ta 2.87 -1.66 2.43; Ta -2.88 -1.65 2.44; Ta -0.01 3.32 2.44; Al 0.03 -3.35 -2.41; Al 2.91 1.65 -2.41; N 2.89 0.01 3.90; N 1.44 -2.51 3.90; N -1.45 2.51 3.91; N -2.90 0.01 3.91; N 1.44 2.51 3.91; N -1.45 -2.50 3.91; Al -4.33 -2.46 0.11; Al -0.03 4.98 0.11; Sc 4.33 -2.50 -0.12; Sc -4.33 -0.85 -2.38; Ta 4.34 0.85 2.37; Al 4.37 -0.83 -2.42; Al 2.90 -3.37 -2.42; Ta -2.91 3.34 2.46; Ta -4.35 0.85 2.46; Al 0.00 -1.68 -4.79; Al 1.45 0.83 -4.79; Sc -1.44 0.83 -4.79; Ta -1.45 0.84 5.33; Ta 1.44 0.84 5.34; Ta 0.00 -1.67 5.34; Al -5.74 0.00 0.11; Al 5.80 -0.03 0.11; Al 0.01 3.34 -4.78; Al -2.89 -1.68 -4.78; Al 2.91 -1.68 -4.80; Ta 2.89 -1.67 5.34; Ta 0.00 3.34 5.34; Ta -2.89 -1.67 5.34; N -4.34 -2.50 3.90; N 0.00 5.00 3.90; N -4.35 2.51 3.91; Al 5.78 1.65 -2.43; Ta -5.77 -1.66 2.45; Al -4.32 0.83 -4.77; Sc 4.34 0.83 -4.77; Sc 1.45 -4.17 -4.77; N -0.01 0.00 6.79; Ta 4.33 0.84 5.33; Ta 2.88 3.34 5.34; Ta -1.45 -4.17 5.34; Ta -2.90 3.34 5.34; Ta -4.34 0.84 5.34; N 5.77 0.01 3.90; N -5.79 0.00 3.90; Al 0.01 -0.01 -7.13; N 2.89 0.00 6.79; N 1.44 -2.50 6.79; N 1.44 2.50 6.79; N -1.45 -2.50 6.79; N -1.45 2.50 6.79; N -2.89 0.00 6.79; Al -7.21 -0.82 -2.42; Ta -7.23 0.82 2.37; Sc 7.24 -0.83 -2.38; Ta 7.22 0.83 2.45; Al -5.77 -1.67 -4.78; Al 5.79 -1.67 -4.77; Al -2.89 -0.01 -7.13; Al -1.44 2.51 -7.13; Al 2.89 -0.01 -7.13; Al 1.45 -2.50 -7.13; Sc 1.45 2.50 -7.15; Sc -1.44 -2.51 -7.15; Ta 1.44 0.84 8.24; Ta 0.00 -1.67 8.24; Ta -1.45 0.84 8.24; N 4.33 2.50 6.79; N -4.34 2.50 6.79; Al 7.23 0.83 -4.78; Al -4.33 -2.50 -7.13; Sc 4.34 -2.51 -7.15; Ta 2.89 -1.67 8.24; Ta 0.00 3.34 8.24; Ta -2.89 -1.67 8.24; N 5.77 0.00 6.79; N -5.79 0.00 6.79; Ta -7.23 0.84 5.33; Al -5.77 -0.01 -7.13; Al 5.79 -0.01 -7.13; Ta 2.89 3.34 8.24; Ta -2.89 3.34 8.24; Ta -4.34 0.84 8.24; Ta 4.33 0.84 8.24; Al 0.02 1.68 -9.49; Al -1.44 -0.86 -9.49; Sc 1.45 -0.84 -9.52; N -0.01 0.00 9.67; Al 2.87 1.68 -9.49; Al -0.02 -3.33 -9.49; Al -2.91 1.68 -9.49; N 1.44 2.50 9.67; N -1.45 -2.50 9.67; N -1.45 2.50 9.67; N -2.89 0.00 9.67; N 2.89 0.00 9.67; N 1.44 -2.51 9.67; Al 1.45 4.14 -9.49; Al -2.87 -3.33 -9.49; Al 4.34 -0.86 -9.49; Al 2.91 -3.33 -9.49; Sc -4.33 -0.84 -9.52; N 4.33 2.50 9.67; N -4.34 2.50 9.67; Ta 7.22 0.84 8.24; Ta -7.23 0.84 8.24; N -8.67 0.00 6.79; Al 8.67 0.00 -7.13; Ta 1.44 0.83 11.13; Ta 0.00 -1.67 11.13; N 5.77 0.00 9.67; N -5.79 0.00 9.67; Ta -1.45 0.83 11.18; Ta 2.88 -1.67 11.13; Ta 0.00 3.34 11.13; Ta -2.89 -1.67 11.13; Sc -1.45 0.83 -11.77; Ta -2.89 3.34 11.13; Ta -4.34 0.83 11.13; Sc 7.23 -0.84 -9.52; Ta 4.33 0.83 11.18; Al 1.44 0.90 -11.96; Al -0.06 -1.70 -11.96; Al 0.05 3.30 -11.96; Al -2.84 -1.70 -11.96; Al 2.94 -1.70 -11.96; Sc 4.33 0.83 -11.77; Sc 1.44 -4.17 -11.77; Ta -5.78 -1.67 11.13; Al 2.83 3.30 -11.96; Al -1.45 -4.10 -11.96; Al -4.34 0.90 -11.96; N -8.66 0.00 9.67; Ta 7.22 0.83 11.13; Ta -7.23 0.83 11.18; Al 5.72 -1.70 -11.96"}, "run_times": ["relaxations with the learned potential PET-MAD, which propose the guest's sites, 3 runs (108 to 156 atoms): 72 to 194 s each on 16 vCPUs (AMD EPYC).", "r²SCAN relaxation, 13 runs (108 to 156 atoms): 79 to 1,060 s each on 8 vCPUs (AMD EPYC, Intel Xeon).", "r²SCAN single point, with a search for lower electronic states, in the DFT code, 2 runs (108 atoms): 355 to 946 s each on 8 vCPUs (AMD EPYC).", "PBEsol stresses of the perfect crystal, for its lattice, in the DFT code (4 atoms): 5 s on 16 vCPUs (AMD EPYC).", "PBEsol single point, with a search for lower electronic states, in the DFT code, 2 runs (108 atoms): 137 to 152 s each on 8 vCPUs (AMD EPYC).", "RPBE stresses of the perfect crystal, for its lattice, in the DFT code (4 atoms): 5 s on 16 vCPUs (AMD EPYC).", "RPBE single point, with a search for lower electronic states, in the DFT code, 2 runs (108 atoms): 166 to 293 s each on 8 vCPUs (AMD EPYC).", "r²SCAN single point, with a search for lower electronic states, in the DFT code, 3 runs (156 atoms): 977 to 1,426 s each on 16 vCPUs (AMD EPYC).", "PBEsol single point, with a search for lower electronic states, in the DFT code, 4 runs (156 atoms): 31 to 45 s each on one H200.", "PBEsol single point, with a search for lower electronic states, in the DFT code (156 atoms): 716 s on 16 vCPUs (Intel Xeon).", "RPBE single point, with a search for lower electronic states, in the DFT code, 4 runs (156 atoms): 34 to 47 s each on one H200.", "RPBE single point, with a search for lower electronic states, in the DFT code (156 atoms): 567 s on 16 vCPUs (AMD EPYC).", "r²SCAN single point, with a search for lower electronic states, in the DFT code, 3 runs (156 atoms): 175 to 275 s each on one H200."]}